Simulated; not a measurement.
{"formula": "Sr3Cr2O8", "space_group": "C2", "property": "electric field gradients and quadrupole couplings", "method": {"name": "r²SCAN+U (U = 1 eV on Cr)", "program": "dft", "known_error": "In our tests on 74 crystals, none a known magnet or with a U, 83 quadrupole couplings lay typically 10% from the measured ones, but small ones can be far off, and in four salts with nearly degenerate d orbitals Fe's Mössbauer splittings were mostly 1.6 to 3 times too large."}, "notes": ["The gradients are for atoms at rest. Vzz is the tensor's principal value of largest size. A coupling is the size of eQVzz/h, for the isotope's tabulated quadrupole moment Q (Stone, IAEA, INDC(NDS)-0833, 2021). A site's number counts its element's sites in the structure's order.", "The gradients are those of the magnetic state, whose order, uneven filling of the orbitals or slight distortion can give a site a gradient or an asymmetry that the structure's symmetry forbids. Where it makes a site's atoms differ, the largest is given. An NQR line leaves out the hyperfine field of that order, which would split it.", "The remaining notes are on the crystal's structure and ground state.", "r²SCAN+U can choose the wrong magnetic order, or give one to a crystal that really has none.", "With a U, an order of the d orbitals can distort a crystal far more than it really does."], "caution": "The crystal's structure or ground state is in some doubt; see the notes after the results.", "values": {"sites": {"Sr1": {"Vzz_1e21_V_per_m2": -11.3, "asymmetry": 0.07, "isotope": "87Sr", "quadrupole_coupling_size_MHz": 83.0, "highest_NQR_line_MHz": 13.8}, "Sr2": {"Vzz_1e21_V_per_m2": -8.09, "asymmetry": 0.24, "isotope": "87Sr", "quadrupole_coupling_size_MHz": 59.7, "highest_NQR_line_MHz": 9.9}, "Cr": {"Vzz_1e21_V_per_m2": 7.95, "asymmetry": 0.61, "isotope": "53Cr", "quadrupole_coupling_size_MHz": 28.8, "highest_NQR_line_MHz": 15.3}, "O1": {"Vzz_1e21_V_per_m2": -4.47, "asymmetry": 0.42, "Vzz_axis": "at 87° to its shortest bond (to Cr)", "isotope": "17O", "quadrupole_coupling_size_MHz": 2.77, "highest_NQR_line_MHz": 0.804}, "O2": {"Vzz_1e21_V_per_m2": 4.09, "asymmetry": 0.7, "Vzz_axis": "towards a neighbouring Cr", "isotope": "17O", "quadrupole_coupling_size_MHz": 2.53, "highest_NQR_line_MHz": 0.704}, "O3": {"Vzz_1e21_V_per_m2": -3.98, "asymmetry": 0.59, "Vzz_axis": "at 89° to its shortest bond (to Cr)", "isotope": "17O", "quadrupole_coupling_size_MHz": 2.46, "highest_NQR_line_MHz": 0.697}, "O4": {"Vzz_1e21_V_per_m2": -4.88, "asymmetry": 0.55, "Vzz_axis": "at 89° to its shortest bond (to Cr)", "isotope": "17O", "quadrupole_coupling_size_MHz": 3.02, "highest_NQR_line_MHz": 0.86}}}, "structure": {"cell": {"a": 9.632, "b": 5.56, "c": 7.44, "beta": 115.4}, "sites": [["Sr", "2a", 0, 0, 0], ["Sr", "4c", 0.203, 0.9638, 0.6097], ["Cr", "4c", 0.0943, 0.4646, 0.783], ["O", "4c", 0.0129, 0.718, 0.2978], ["O", "4c", 0.0219, 0.2218, 0.3136], ["O", "4c", 0.175, 0.4201, 0.0302], ["O", "4c", 0.2312, 0.4673, 0.6955]], "relaxed_in": "r²SCAN+U (U = 1 eV on Cr)", "starting_structure": "a measured one from the Crystallography Open Database"}, "ground_state": {"method": "r²SCAN+U", "program": "dft", "energy_above_hull_meV_per_atom": 0, "magnetic_order": "ferromagnetic"}, "notes_on_the_results": {"notes": ["By Löwdin's projections, O1's p orbital along the axis of Vzz holds 1.71 electrons, and the two across it 1.57 each on average; O2's p orbital along the axis of Vzz holds 1.52 electrons, and the two across it 1.66 each on average; O4's p orbital along the axis of Vzz holds 1.71 electrons, and the two across it 1.57 each on average. These counts move charge from anions to cations, so they compare only between sites with like neighbours, and to about 0.03 electron. So small an imbalance says little about the gradient.", "The remaining notes are on the crystal's structure and ground state.", "The crystal's relaxation began in space group R-3m with 13 atoms in the primitive cell, and didn't keep that symmetry.", "The electrons with a U may settle in several states, and this is the lowest that a search found in this cell.", "In our tests on oxides of tetravalent or pentavalent Cr, so narrow a gap in r²SCAN with a U was typically a quarter of HSE06's. So it may be several times too narrow, though the only one that we could set against measurement was too wide."]}, "run_times": {"this_property": ["r²SCAN+U single point with electric field gradients (13 atoms, 240 k-points, spin-polarised): 76 s on 16 vCPUs (Intel Xeon).", "r²SCAN+U single point (13 atoms, 240 k-points, spin-polarised): 39 s on 16 vCPUs (AMD EPYC).", "Together these used 31 vCPU-minutes."]}}